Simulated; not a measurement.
{"formula": "AgHf2TeO8", "space_group": "Cmmm", "property": "band gap and magnetic moments under pressure", "method": {"name": "r²SCAN, from cells of slightly less and more volume with the shape and atoms relaxed, at 0 K", "program": "dft", "known_error": "In our tests of r²SCAN on nine mostly stiff crystals without moments, the gap's dE/d ln V was on average 1.0 eV from the measured one and its dE/dP 7 meV per GPa, though a soft crystal's error per GPa can be many times that, and those tests say nothing of a magnet's slopes."}, "notes": ["The slopes leave out spin–orbit coupling, which can change them.", "The remaining notes are on the crystal's structure and ground state.", "r²SCAN can choose the wrong magnetic order, or give one to a crystal that really has none."], "caution": "Some of these results are doubtful; see the notes after them.", "values": {"gap_slope_with_pressure_meV_per_GPa": 15.3, "gap_slope_with_log_volume_eV": -3.05, "least_direct_gap_slope_with_log_volume_eV": -2.86, "log_moment_slope_with_log_volume": -0.02, "hydrostatic_bulk_modulus_GPa": 199}, "structure": {"cell": {"a": 6.658, "b": 6.714, "c": 6.624}, "sites": [["Ag", "2a", 0, 0, 0], ["Hf", "4l", 0, 0.5, 0.2456], ["Te", "2d", 0, 0, 0.5], ["O", "4g", 0.3137, 0, 0], ["O", "4h", 0.292, 0, 0.5], ["O", "8n", 0, 0.1966, 0.2912]], "relaxed_in": "r²SCAN", "starting_structure": "a calculated one from the Alexandria database"}, "ground_state": {"method": "r²SCAN", "program": "dft", "energy_above_hull_meV_per_atom": 36, "band_gap_eV": 0.67, "band_gap_with_spin_orbit_eV": 0.67, "magnetic_order": "antiferromagnetic"}, "notes_on_the_results": {"notes": ["With 2% less and more volume (steps of 0.02 in ln V), and the shape and atoms relaxed, in the same magnetic order, the pressure changes by +4.17 and −3.79 GPa, which is a bulk modulus of 199 GPa. Each 1% of volume changes a by 0.40%, b by 0.35% and c by 0.25%.", "The r²SCAN gap changes by +61 meV when squeezed and by −61 meV when stretched, so dE/d ln V is −3.05 eV and dE/dP is 15.3 meV per GPa.", "The least direct gap changes by +57 meV when squeezed and by −58 meV when stretched, so its dE/d ln V is −2.86 eV and its dE/dP is 14.3 meV per GPa.", "The integral of the spin density's size, which is 0.08 μB per atom, changes by −0.04% when squeezed and by −0.13% when stretched, so d ln m/d ln V is −0.02.", "In this method a strain lowers the structure's energy, so it is mechanically unstable, and these results are for it with its symmetry kept.", "The remaining notes are on the crystal's structure and ground state.", "Without a U, the gap in r²SCAN of a compound with moments on an open d shell can be several times too narrow."]}, "run_times": {"this_property": ["r²SCAN relaxation in a fixed cell, 7 runs (24 atoms, 120 k-points, spin-polarised): from 27 s (1 step) to 1.8 min (4 steps) on 16 vCPUs, summing to 8.4 min.", "r²SCAN single point with band energies, 3 runs (24 atoms, 120 k-points, spin-polarised): from 27 s (bands at 55 k-points) to 35 s (bands at 51 k-points) on 16 vCPUs, summing to 90 s.", "Together these used 2.6 vCPU-hours."]}}